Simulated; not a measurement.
{"formula": "Ti5Ga2Ge", "space_group": "I4/mcm", "property": "magnetic ordering temperature, exchange couplings and magnons", "method": {"name": "r²SCAN linear response, with a classical Monte Carlo", "program": "The DFT code and UppASD 6.0.2"}, "notes": ["The spins are turned slightly, with all the electrons free to relax, and the energy is mapped on E = −Σ J e·e over pairs of unit vectors, so a positive J favours parallel spins.", "The Curie–Weiss temperature is much rougher than an ordering temperature, and can have the wrong sign where couplings compete.", "A coupling's neighbours are the number of such pairs that an atom of its first site has, on average.", "An element's sites are numbered as they come in the structure.", "The remaining notes are on the crystal's structure and ground state.", "r²SCAN can give a metal moments that are too large, or that the real one lacks, and can choose the wrong order."], "structure": {"cell": {"a": 6.742, "c": 11.545}, "sites": [["Ti", "4c", 0, 0, 0], ["Ti", "16l", 0.1655, 0.6655, 0.1539], ["Ga", "8h", 0.3678, 0.8678, 0], ["Ge", "4a", 0, 0, 0.25]], "relaxed_in": "r²SCAN", "starting_structure": "a calculated one from the Alexandria database"}, "values": {"curie_temperature_K": 160, "mean_field_temperature_K": 345, "curie_weiss_temperature_K": 342, "model_keeps_the_order": true, "magnon_bandwidth_meV": 431, "spin_wave_stiffness_meV_Å2": 106, "exchange_stiffness_pJ_per_m": 1.4, "mean_spins_with_what_they_induce_μB": {"Ti1": 1.24, "Ti2": 0.75}, "chief_couplings": [{"pair": "Ti2–Ti2", "distance_Å": 2.74, "neighbours": 1, "J_meV": 34.7}, {"pair": "Ti2–Ti2", "distance_Å": 3.15, "neighbours": 1, "J_meV": -6.6}, {"pair": "Ti2–Ti2", "distance_Å": 3.15, "neighbours": 2, "J_meV": -1.5}, {"pair": "Ti2–Ti2", "distance_Å": 3.56, "neighbours": 4, "J_meV": -5.5}, {"pair": "Ti2–Ti2", "distance_Å": 3.56, "neighbours": 1, "J_meV": -0.7}, {"pair": "Ti2–Ti2", "distance_Å": 5.03, "neighbours": 2, "J_meV": 3.2}, {"pair": "Ti2–Ti2", "distance_Å": 5.03, "neighbours": 2, "J_meV": 2.4}, {"pair": "Ti2–Ti2", "distance_Å": 5.03, "neighbours": 4, "J_meV": 0.4}, {"pair": "Ti1–Ti2", "distance_Å": 3.08, "neighbours": 8, "J_meV": 17.5}, {"pair": "Ti1–Ti2", "distance_Å": 4.72, "neighbours": 8, "J_meV": 5.2}]}, "ground_state": {"method": "r²SCAN", "program": "dft", "energy_above_hull_meV_per_atom": 55, "magnetic_order": "ferromagnetic"}, "notes_on_the_results": {"notes": ["In this calculation it is a metal.", "All of one atom's couplings add up to: Ti1 +144, Ti2 +69.6 meV. The model fades them out between 12 and 24 Å, and each sum is of the faded ones, though the chief couplings are given whole. Couplings that aren't listed change these sums markedly.", "In the model this order is stable against every small turn, so no spiral, canting or other order lies lower.", "Pairs with the small moments of Ti2 carry 96% of the couplings. Such moments change their size as they turn, which the model leaves out, so the temperatures are rough. Couplings that oppose this order cancel 45% of those that favour it. The Monte Carlo's figure is sensitive to errors in that share.", "The magnons are from linear spin-wave theory without anisotropy. Their stiffness is the geometric mean of three principal values that run from 48 to 510 meV Å². The higher magnons would be broadened by the electrons' spin flips.", "The response is on a k-mesh of 432 points, with a smearing of 0.1 eV.", "A metal's distant couplings converge slowly. In our test on 142 metals of up to 16 atoms, by the force theorem, a k-mesh 1.5 times as fine, with the couplings faded out by 36 Å, changed the mean-field temperature by a median 1%. It changed those stiffnesses and magnon speeds that we would give as values by a median 3%, and one in ten by over 14%, and it reversed the order's stability against small turns in 9 of the metals."]}, "run_times": {"this_property": ["r²SCAN single point (16 atoms, 75 k-points, spin-polarised, light settings): 22 s on 4 vCPUs (Intel Xeon).", "r²SCAN single point with exchange couplings (16 atoms, 432 k-points, spin-polarised): 18 min on 16 vCPUs (Intel Xeon).", "UppASD, classical Heisenberg Monte Carlo temperature scan with the model's ground state and spin waves (10 spins and 11,036 couplings per cell, supercells of some thousands of spins): 8.1 min on 4 vCPUs (AMD EPYC).", "Together these used 5.3 vCPU-hours."]}}